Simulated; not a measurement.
{"formula": "C10H14N4O2", "space_group": "Cc", "property": "band gap", "method": {"name": "HSE06, without phonons or spin–orbit coupling, but for the values that name the coupling", "program": "dft", "known_error": "In our tests on crystals of molecules or rare-gas atoms, HSE06's gap was 2 to 4.6 eV narrower than our G₀W₀'s and 3.8 narrower than one measured band gap, though 0.3 above one edge of absorption."}, "notes": ["Coordinates of k are in the reciprocal axes of the conventional cell."], "structure": {"cell": {"a": 5.197, "b": 22.596, "c": 8.751, "beta": 103.91}, "sites": [["C", "4a", 0, 0.0269, 0], ["C", "4a", -0.0099, 0.1005, 0.8], ["C", "4a", 0.093, 0.3701, 0.6387], ["C", "4a", 0.2011, 0.2593, 0.1067], ["C", "4a", 0.2281, 0.0528, 0.0913], ["C", "4a", 0.2194, 0.1267, 0.8918], ["C", "4a", 0.301, 0.1831, 0.3094], ["C", "4a", 0.3415, 0.1026, 0.0401], ["C", "4a", 0.3602, 0.098, 0.4817], ["C", "4a", 0.3816, 0.4491, 0.3537], ["H", "4a", 0.0416, 0.2383, 0.0185], ["H", "4a", 0.1154, 0.2866, 0.184], ["H", "4a", 0.1818, 0.074, 0.4216], ["H", "4a", 0.2564, 0.2883, 0.6864], ["H", "4a", 0.2652, 0.3833, 0.595], ["H", "4a", 0.2034, 0.4692, 0.2822], ["H", "4a", 0.319, 0.2865, 0.0466], ["H", "4a", 0.3271, 0.3701, 0.8549], ["H", "4a", 0.3221, 0.034, 0.205], ["H", "4a", 0.3201, 0.1234, 0.5793], ["H", "4a", 0.4452, 0.1941, 0.9211], ["H", "4a", 0.4158, 0.4883, 0.043], ["H", "4a", 0.3995, 0.3796, 0.1872], ["H", "4a", 0.5149, 0.0656, 0.5265], ["O", "4a", 0.0947, 0.1956, 0.3518], ["O", "4a", 0.3166, 0.1747, 0.8322], ["N", "4a", 0.0784, 0.3052, 0.626], ["N", "4a", 0.1481, 0.3886, 0.8024], ["N", "4a", 0.3795, 0.2159, 0.1982], ["N", "4a", 0.4571, 0.1368, 0.3758]], "relaxed_in": "r²SCAN+rVV10", "starting_structure": "a measured one from the Crystallography Open Database"}, "values": {"band_gap_eV": 4.74, "gap_type": "direct", "valence_top_at": "zone-boundary point k = (0.5, 0.5, 0)", "conduction_bottom_at": "zone-boundary point k = (0.5, 0.5, 0)", "least_direct_gap_eV": 4.74, "band_gap_with_spin_orbit_eV": 4.74}, "ground_state": {"method": "r²SCAN+rVV10", "program": "dft", "energy_above_hull_meV_per_atom": 237, "band_gap_eV": 3.71, "magnetic_order": "none"}, "notes_on_the_results": {"notes": ["Spin–orbit coupling doesn't change the gap in r²SCAN on this structure, and so is taken not to change HSE06's.", "The remaining notes are on the crystal's structure and ground state.", "Its volume ends 8% smaller than in the measured structure from which it began. The calculation leaves out thermal and zero-point expansion."]}, "run_times": {"this_property": ["HSE06 single point with band energies (60 atoms, 15 k-points, bands at 6 k-points): 48 s on 16 vCPUs (Intel Xeon).", "r²SCAN single point, 2 runs (60 atoms): 11 s (20 k-points) and 30 s (108 k-points) on 16 vCPUs (AMD EPYC).", "r²SCAN single point with band energies, 3 runs (60 atoms, 20 k-points): from 21 s (bands at 34 k-points) to 36 s (bands at 84 k-points) on 16 vCPUs (AMD EPYC), summing to 88 s.", "r²SCAN+SOC single point with band energies (60 atoms, 20 k-points, with a search for the band edges over many further k-points): 1.9 min on 16 vCPUs (AMD EPYC).", "Together these used 77 vCPU-minutes.", "Of these, the runs added for a study of the band edges with spin–orbit coupling (methods run: r²SCAN, r²SCAN+SOC) used 64 vCPU-minutes.", "A calculation may also rest on runs that weren't added for it."]}}